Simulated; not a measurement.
{"film": "amorphous In–Zn oxide (In:Zn = 5:1)", "defect": "one added F", "series": "Added F atoms in amorphous In–Zn oxide (In:Zn = 5:1), from site to site", "method": "Plane-wave PAW DFT in our DFT code, at the one k-point (¼, ¼, ¼) and at the film's own fixed lattice. r²SCAN found the structures, with the middle of a smooth cutoff at 330 eV in the searches and then at 540 eV. HSE06, DD-PBE0 and HISS are single points at those structures, at 510 eV. DD-PBE0 has 1/ε∞ = 0.244 of exact exchange, by the film's calculated ε∞, and HISS is a double range-separated hybrid. An even number of electrons was relaxed without spin, and then tested for a lower magnetic state in r²SCAN, but not in the hybrids. \"HSE06, relaxed\" is no single point, but has each structure converged again in HSE06. At each charge DFT relaxed starting structures about the site. Where a first round of those gave a form of the wanted sort, with an even number of electrons, a learned potential proposed more. The lowest form of that sort was taken, which needn't be the lowest in the cell. Where hops were searched, it then settled, step by step, into any lower minimum that it reaches with its charge kept, either over less than 0.2 eV or, if that minimum is no hop away, by a way no higher than its lowest hop. The film wasn't annealed about it. Only the ion F⁻ was searched, between the film's atoms or in the place of an O that it pushes out. The first starts lay within about 3.5 Å of the chosen O, and were followed wherever they relaxed to. A formation energy has the Fermi level at the same method's conduction edge, counts F from ½F₂ at rest, and has Kumagai and Oba's correction for a charge's images. The edges are from a 2×2×2 mesh through Γ. Electrons that spread over more than a quarter of the atoms are the band's, and give no value. Atoms' charges and spins, lengths and harmonic wavenumbers are r²SCAN's, the last with all but the defect's own atoms held. A free energy adds the ideal gases, those atoms' modes and an O₂'s spin states, less the chosen O's three modes for each O of the film that those atoms include or replace, and no other change in the film's vibrations or edges. To see whether the glass itself had relaxed, each of r²SCAN's forms was undone and relaxed, which can miss a gain. A form one hop away wasn't, and may include one. It's the end of a hop that was recorded, and others may end lower. In, Ga and Zn count as bonded to O, F or N within 2.65, 2.35 and 2.5 Å, and to Cl within 0.35 more. Two anions are bonded within 2.1 Å, or 2.3 with Cl. A metal's count of O leaves out an added O₂. Its bond to O is broken or made if it passes that length by 0.15 Å on both sides. Coordinates are in Å from the middle of the defect's anions, or from the O that has most of a lone hole, as are a form's distances to the chosen site and to other forms. The film's change leaves out any atom that is added or taken out, with its bonds.", "film's_making": "The film is modelled by 7 cubic, periodic and stoichiometric cells of 174 atoms, with no surface and no hydrogen of their own. A learned potential cooled each from a melt, at 30 K/ps from 1,900 to 700 K, at no pressure. Most compositions were cooled more slowly, but those like this one then tend to crystallise. 1 more of this film's cells was dropped for beginning to crystallise. r²SCAN relaxed the cells to zero pressure, though a cube keeps a shear stress of about 1 GPa, and aged them: it put a vacancy (neutral, and +2) or a proton at each O, or a hydride beside each metal atom, relaxed, undid that and relaxed again, and kept any form that was over 0.04 eV lower with no O–O or metal–metal bond. A wider search can still find lower ones. A sputtered or ALD film isn't made so, and its structure may differ.", "known_errors": "At 30 sites of ten such defects in three compositions, r²SCAN's search was repeated with up to twice the starts and other random shakes. Of their 55 forms, 51 kept their energy within 0.05 eV. The other four differed by 0.3 to 0.5 eV (20 to 35% of r²SCAN's mean gap), two each way, so a search can miss a lower form. In cells four times as large, relaxed again in r²SCAN at the lower cutoff and with no new search, 55 formation energies moved by 0.13 eV, and 39 levels by 0.12 (root mean squares; both about 9% of that gap). Those of charged added O, of two holes and of two trapped electrons moved by up to 0.5. At the same structures, 16 r²SCAN levels differed in VASP by 0.04 eV, and 47 formation energies by 0.08 (root mean squares; 3 and 6% of that gap).", "lab_check": "No energy or level of this defect in an amorphous film was compared with a measurement, so those and their trends with composition are unchecked. In crystals, the enthalpies of making ZnF₂ and GaF₃ from their metals' oxides and F₂, with O₂ given off, were compared with measured ones, at 298 K and with r²SCAN's harmonic modes. HSE06's were 2.5% off (0.05 eV for each F; a root mean square), within our bar of 0.2 eV, r²SCAN's and DD-PBE0's 3%, and HISS's 6%. HSE06's gap of amorphous InGaZnO₄ is 21% under measured ones, and DD-PBE0's and HISS's are 8 to 9% over.", "cell": {"atoms": "In60 Zn12 O102", "side_Å": 13.31, "film's_density_g/cm³": 6.63}, "site": "cell 2, site 88, an O that was chosen at random, apart from its cell's others", "cell's_gap_eV": {"r²SCAN": 0.89, "HSE06": 1.91, "DD-PBE0": 2.54, "HISS": 2.81, "HSE06, relaxed": 1.98}, "calculated_static_permittivity_in_the_correction": 15.4, "charges": [{"charge": "−1", "starting_structures": "45", "it_is": "a fluoride ion", "its_anions": [{"atom": "F", "its_metals_(and_how_many_O_each_has)": "In at 2.29 Å (5 O), Zn at 2.30 Å (4 O), In at 2.35 Å (5 O), In at 2.65 Å (5 O)", "Bader_charge_e": -0.82}], "from_the_chosen_site_Å": 5.31, "film's_change": {"furthest_move": "O by 1.11 Å", "move_over_0.5_Å": "2 O", "bonds_broken": "1 In–O", "bonds_made": "1 In–O"}, "atoms_within_3.5_Å_xyz": "F 0.00 0.00 0.00; In 0.46 0.91 -2.05; Zn -1.76 -0.91 1.16; In 0.45 -2.22 -0.64; O 2.10 1.36 -0.67; In 1.05 2.25 0.93; O -0.45 -0.77 2.58; O -1.62 -2.12 -0.60; O 0.67 -1.19 -2.42; O -0.34 2.74 -0.85; O -2.94 0.21 -0.03; O 2.39 -1.97 0.27; O -1.65 0.91 -2.50; O -0.73 2.44 2.01; In -2.32 2.14 -0.75; In 3.23 -0.14 0.87; O 2.38 1.13 2.21", "its_own_atoms'_wavenumbers_cm⁻¹": [310, 244, 190], "formation_energy_eV": {"r²SCAN": -3.09, "HSE06": -2.97, "DD-PBE0": -3.26, "HISS": -3.72, "HSE06, relaxed": -2.98}, "of_which_the_images'_correction_in_r²SCAN_eV": 0.07, "to_add_for_a_free_energy_eV": {"against": "1 bar of F₂", "100 °C": 0.31}}], "note_on_the_runs": "A run of rough relaxations has up to four, with the time of all and the steps of the longest.", "run_times": ["rough r²SCAN relaxations of a search, in our DFT code, 13 runs (174 to 175 atoms): 186 to 895 s each on 4 vCPUs (AMD EPYC, Intel Xeon).", "relaxations with a learned potential, and not DFT (175 atoms): 7 s on one shared H100.", "r²SCAN relaxation and single point, in our DFT code, 3 runs (174 to 175 atoms): 189 to 221 s each on 8 vCPUs (AMD EPYC).", "single points in HSE06, DD-PBE0, HISS, with the search for lower states, in our DFT code (175 atoms): 69 s on one H100.", "HSE06 relaxation and single point, in our DFT code (175 atoms): 28 s on one H100.", "r²SCAN force constants by finite differences, in our DFT code, 2 runs (174 to 175 atoms): 210 to 506 s each on 8 vCPUs (AMD EPYC, AMD EPYC 9755).", "the molecule F₂ in each method, with its modes, in our DFT code (2 atoms): 262 s on 8 vCPUs (AMD EPYC 9755).", "rough r²SCAN relaxations of a search, in our DFT code (174 atoms): 39 s on 8 vCPUs (AMD EPYC).", "single points in HSE06, DD-PBE0, HISS, with the search for lower states, in our DFT code (174 atoms): 1,539 s on 16 vCPUs (Intel Xeon).", "HSE06 relaxation and single point, in our DFT code (174 atoms): 1,966 s on 16 vCPUs (Intel Xeon).", "single points in r²SCAN, HSE06, DD-PBE0, HISS, with the search for lower states, in our DFT code (174 atoms): 3,506 s on 32 vCPUs (AMD EPYC).", "single points in HSE06, with the search for lower states, in our DFT code (174 atoms): 49 s on one H100."]}